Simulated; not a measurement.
{"film": "amorphous In–Ga oxide (In:Ga = 1:2)", "defect": "an oxygen vacancy", "method": "Plane-wave PAW DFT in VASP 6.6.1, with the potentials In_d, Ga_d_GW, Zn, O and H, at 450 eV, in a periodic amorphous cell of about 72 metal atoms, made self-consistent at the one k-point (¼, ¼, ¼). Each run begins with a rough one in PBEsol, which in a charged cell gives a BRMIX warning, as it starts from neutral atoms. Every run is a single point at a structure that r²SCAN relaxed in our DFT code, in a cell that a learned potential had quenched. A defect's structure is a minimum from a search about one site. It needn't be the lowest there, nor its charge the stable one. The cell has one defect for about 100 O, and a uniform background cancels any charge. Its O are matched to the perfect film's by the least movement, which also names any vacant site, and a distance from the defect is from the nearest of that site and its H. r²SCAN and LAK are meta-GGAs, and HSE06 is a screened hybrid. A hyperfine coupling, as ESR or ENDOR sees it, is between the cell's one unpaired electron and a nucleus, with the atoms at rest, scalar relativity and no spin–orbit coupling. It has an isotropic (Fermi contact) part and a dipolar one, and its principal values include both. The core's polarisation is included for O, and left out for the metals. The nuclear g-factors are 5.586 for ¹H, −0.758 for ¹⁷O, 1.231 for ¹¹⁵In, 1.344 for ⁶⁹Ga and 0.350 for ⁶⁷Zn, from PySCF's table. An atom's spin is that within its own sphere, so the atoms' spins add up to less than one, and H's small sphere holds only about 37% of a neutral H atom's. The spread is the share of the atoms over which the spin lies, by the participation ratio of their spins' sizes. The pattern's standard deviation is that in field of all the ESR lines together, resolved splittings included, from the couplings of all the cell's In, Ga and H, taken as those isotopes, over all directions, at a g of 2 and in a much greater field. It isn't one line's width, and where one nucleus gives most of it, ESR may see separate lines. In, Ga and Zn count as bonded to O within 2.65, 2.35 and 2.5 Å, and to H within 2.45, 2.2 and 2.25, and H to O within 1.3.", "film's_making": "The film is modelled by 8 cubic, periodic and stoichiometric cells of 180 atoms, with no surface and no hydrogen of their own. A learned potential cooled each from a melt, at 10 K/ps from 1,900 to 700 K, at no pressure. r²SCAN relaxed the cells to zero pressure, though a cube keeps a shear stress of about 1 GPa, and aged them: it put a vacancy (neutral, and +2) or a proton at each O, or a hydride beside each metal atom, relaxed, undid that and relaxed again, and kept any form that was over 0.04 eV lower with no O–O or metal–metal bond. A wider search can still find lower ones. A sputtered or ALD film isn't made so, and its structure may differ.", "known_errors": "Such a form is almost never the stable one, and many sites have none. Of about 2,100, 99% lay over the mean of the two neighbouring charges in HSE06, and a neutral H atom by 1.7 to 3.2 eV. In eight small radicals in r²SCAN, each element's largest principal values were on average within 3% of those of PySCF with all electrons. In another, whose spin lies in a p orbital of O, r²SCAN's isotropic part there was 50% too large, and HSE06's 4%. At a Zn with spin in its d shell, the core's term that is left out can exceed the isotropic coupling. In six defects' cells in r²SCAN, four k-points moved the largest isotropic coupling by at most 3%, though in three the gap closed, so a larger cell, which wasn't tried, might not hold the electron so. LAK's and HSE06's values are at r²SCAN's structure, and would differ at their own. No second code has repeated a film.", "lab_check": "Against the largest principal values at ten nuclei, of interstitial Zn in ZnSe, H in CaF₂, muonium in MgO and the radicals ZnH, GaO and InO, HSE06's median miss was 5%, with eight within 30%, which passes our bars of 15% and three quarters. r²SCAN's was 5%, and LAK's 6%. But the only Ga and In among them, in GaO and InO, were 46 and 68% too small in HSE06, 30 and 44% in r²SCAN, and 10 and 12% in LAK. We found no measured coupling of a vacancy, or in a film.", "series": "Hyperfine couplings: oxygen vacancies in amorphous In–Ga oxide (In:Ga = 1:2)", "cell": {"name": "cell 4, site 120", "atoms_with_no_defect": "In24 Ga48 O108", "side_Å": 13.1, "film's_density_g/cm³": 5.82}, "charge": "+1", "metals_about_the_vacant_site_in_the_perfect_film": "Ga3", "electrons": "one more than O²⁻, OH⁻, H⁻ and H₂ need", "spin's_spread": {"r²SCAN": 0.047, "LAK": 0.047, "HSE06": 0.041}, "atom_with_the_most_spin_in_its_sphere": {"r²SCAN": "Ga 37", "LAK": "Ga 37", "HSE06": "Ga 37"}, "nuclei,_which_are_any_H_and_the_atoms_with_the_most_spin_or_contact_density": [{"nucleus": "⁶⁹Ga of atom 37", "neighbours": "O at 1.82, 1.83 and 1.84 Å; nearest metal Ga at 2.99 Å", "from_the_defect_Å": 1.98, "in_the_perfect_film": "O at 1.83, 1.83, 1.85 and 1.88 Å; nearest metal Ga at 3.01 Å", "moved_from_there_Å": 0.09, "spin_in_s,_p_and_d": {"r²SCAN": "0.078 0.085 0.010", "LAK": "0.079 0.084 0.010", "HSE06": "0.079 0.087 0.012"}, "isotropic_coupling_MHz": {"r²SCAN": 1519, "LAK": 1553, "HSE06": 1522}, "principal_values_MHz": {"r²SCAN": [1461, 1464, 1633], "LAK": [1490, 1493, 1675], "HSE06": [1462, 1466, 1639]}}, {"nucleus": "⁶⁹Ga of atom 32", "neighbours": "O at 1.81, 1.94, 1.94 and 2.07 Å; nearest metal Ga at 2.91 Å", "from_the_defect_Å": 2.08, "in_the_perfect_film": "O at 1.82, 1.87, 1.92 and 1.99 Å; nearest metal Ga at 2.87 Å", "moved_from_there_Å": 0.29, "spin_in_s,_p_and_d": {"r²SCAN": "0.030 0.028 0.004", "LAK": "0.029 0.026 0.004", "HSE06": "0.029 0.028 0.005"}, "isotropic_coupling_MHz": {"r²SCAN": 593, "LAK": 575, "HSE06": 558}, "principal_values_MHz": {"r²SCAN": [572, 574, 632], "LAK": [552, 554, 618], "HSE06": [538, 539, 598]}}, {"nucleus": "¹⁷O of atom 92", "neighbours_(and_how_many_O_each_metal_has)": "Ga at 1.84 Å (3 O), Ga at 1.88 Å (4 O), Ga at 2.01 Å (5 O)", "from_the_defect_Å": 3.0, "in_the_perfect_film": "Ga at 1.85 Å (4 O), Ga at 1.89 Å (4 O), Ga at 1.96 Å (5 O)", "moved_from_there_Å": 0.02, "spin_in_s,_p_and_d": {"r²SCAN": "0.005 0.039 0.000", "LAK": "0.005 0.042 0.000", "HSE06": "0.005 0.038 0.000"}, "isotropic_coupling_MHz": {"r²SCAN": -42.8, "LAK": -43.4, "HSE06": -42.2}, "principal_values_MHz": {"r²SCAN": [-34.5, -34.8, -59.0], "LAK": [-35.0, -35.5, -59.6], "HSE06": [-33.9, -34.4, -58.3]}}, {"nucleus": "¹⁷O of atom 152", "neighbours_(and_how_many_O_each_metal_has)": "Ga at 1.82 Å (3 O), Ga at 1.92 Å (4 O), In at 2.11 Å (6 O)", "from_the_defect_Å": 3.21, "in_the_perfect_film": "Ga at 1.83 Å (4 O), Ga at 1.92 Å (4 O), In at 2.09 Å (6 O)", "moved_from_there_Å": 0.07, "spin_in_s,_p_and_d": {"r²SCAN": "0.003 0.041 0.000", "LAK": "0.003 0.044 0.000", "HSE06": "0.004 0.039 0.000"}, "isotropic_coupling_MHz": {"r²SCAN": -28.9, "LAK": -30.0, "HSE06": -29.1}, "principal_values_MHz": {"r²SCAN": [-20.3, -20.5, -45.9], "LAK": [-21.3, -21.7, -47.1], "HSE06": [-20.7, -20.9, -45.8]}}, {"nucleus": "¹¹⁵In of atom 2", "neighbours": "O at 2.05, 2.09, 2.10, 2.13 and 2.54 Å; nearest metal Ga at 3.08 Å", "from_the_defect_Å": 5.06, "in_the_perfect_film": "O at 2.04, 2.08, 2.10 and 2.16 Å; nearest metal Ga at 3.10 Å", "moved_from_there_Å": 0.07, "spin_in_s,_p_and_d": {"r²SCAN": "0.008 0.004 0.001", "LAK": "0.007 0.004 0.001", "HSE06": "0.008 0.004 0.001"}, "isotropic_coupling_MHz": {"r²SCAN": 254, "LAK": 211, "HSE06": 230}, "principal_values_MHz": {"r²SCAN": [249, 249, 264], "LAK": [206, 206, 221], "HSE06": [224, 224, 240]}}, {"nucleus": "¹¹⁵In of atom 18", "neighbours": "O at 2.09, 2.12, 2.17, 2.22 and 2.31 Å; nearest metal Ga at 3.18 Å", "from_the_defect_Å": 4.7, "in_the_perfect_film": "O at 2.09, 2.11, 2.14, 2.17 and 2.29 Å; nearest metal In at 3.16 Å", "moved_from_there_Å": 0.09, "spin_in_s,_p_and_d": {"r²SCAN": "0.004 0.001 0.001", "LAK": "0.004 0.001 0.001", "HSE06": "0.004 0.001 0.001"}, "isotropic_coupling_MHz": {"r²SCAN": 137, "LAK": 101, "HSE06": 116}, "principal_values_MHz": {"r²SCAN": [136, 136, 141], "LAK": [99, 99, 105], "HSE06": [114, 114, 120]}}], "ESR_pattern's_standard_deviation_mT": {"whole": {"r²SCAN": 72.3, "LAK": 70.8, "HSE06": 70.5}, "without_the_nucleus_that_adds_most": {"r²SCAN": 39.3, "LAK": 34.0, "HSE06": 35.5}}, "run_times": ["r²SCAN single point with spin, and hyperfine couplings, in VASP (179 atoms): 1,602 s on 16 vCPUs (AMD EPYC).", "LAK single point with spin, and hyperfine couplings, in VASP (179 atoms): 2,892 s on 16 vCPUs (AMD EPYC).", "HSE06 single point with spin, and hyperfine couplings, in VASP (179 atoms): 3,202 s on 32 vCPUs (AMD EPYC)."]}